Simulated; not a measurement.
{"formula": "CuAl2", "space_group": "I4/mcm", "property": "Raman spectrum", "method": {"name": "harmonic modes at Γ, from force constants by perturbation theory in r²SCAN", "program": "The DFT code, with our own scripts for the modes and their symmetries", "known_error": "In our tests on 8 metals, half of 23 measured Raman lines were met within 2.1%, but three were 13 to 15% off."}, "notes": ["The lines' areas aren't calculated.", "The k-points can move a metal's low modes far: in our tests a denser mesh raised one by half in one metal, and made a large imaginary one real in another.", "The remaining notes are on the crystal's structure and ground state.", "A real form can lie above another if it is made at high pressure or temperature. DFT can also misrank two forms, as r²SCAN puts rutile above anatase, and hcp Co above bcc."], "caution": "Some of these results are doubtful; see the notes after them.", "structure": {"cell": {"a": 5.997, "c": 4.805}, "sites": [["Cu", "4a", 0, 0, 0.25], ["Al", "8h", 0.1593, 0.6593, 0]], "relaxed_in": "r²SCAN", "starting_structure": "a measured one from the Crystallography Open Database"}, "values": {"lines_allowed_by_symmetry": 5, "strongest_line_cm-1": null, "strongest_line_percent_of_area": null, "strongest_line_efficiency_1e-9_per_cm_per_sr": null, "total_efficiency_1e-9_per_cm_per_sr": null, "lines": [{"frequency_cm-1": 151, "symmetry": "Eg", "kinetic_energy_and_motion": "Cu 91%"}, {"frequency_cm-1": 260, "symmetry": "B1g", "kinetic_energy_and_motion": "Al 100%"}, {"frequency_cm-1": 269, "symmetry": "Eg", "kinetic_energy_and_motion": "Al 91%"}, {"frequency_cm-1": 278, "symmetry": "B2g", "kinetic_energy_and_motion": "Al 100%"}, {"frequency_cm-1": 293, "symmetry": "A1g", "kinetic_energy_and_motion": "Al 100%"}], "optical_modes_by_where_symmetry_allows_them": {"Raman": "A1g + B1g + B2g + 2Eg", "infrared": "A2u + 2Eu", "neither Raman nor infrared": "2A2g + B1u"}}, "ground_state": {"method": "r²SCAN", "program": "dft", "energy_above_hull_meV_per_atom": 52, "magnetic_order": "none"}, "notes_on_the_results": {"notes": ["In r²SCAN the crystal has no gap, so any laser would be in resonance.", "A separate calculation of its harmonic spectrum, by frozen waves, found no imaginary mode at its own wavevectors.", "The remaining notes are on the crystal's structure and ground state.", "The crystal lies 52 meV per atom above another structure of this formula, one from the Materials Project in space group Fm-3m."]}, "run_times": {"this_property": ["r²SCAN DFPT Γ-point phonons with their ground state (6 atoms, 10×10×10 k-mesh): 47 s on 16 vCPUs (AMD EPYC)."]}}